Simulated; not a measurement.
{"formula": "Ce3RhPt2InPb2", "space_group": "Amm2", "property": "Bader charges", "method": {"name": "r²SCAN, with Bader's analysis of the density", "program": "our DFT code", "known_error": "In our tests on over 100 crystals, our DFT code's and VASP's mean charges of an element differed by 0.01 e in the median, and by about 0.3 e at most, in perchlorates, where our DFT code's match a calculation with all the electrons."}, "notes": ["A Bader charge is not an oxidation state: in a salt it's usually smaller, and in an alloy it also counts how the atoms share the space.", "Our own script averages the atoms' charges, and gives any maximum of the density on a bond between two like atoms of a non-metal or metalloid to those atoms.", "Electrons between the atoms, as in an electride, count as an atom's unless the density has a maximum there.", "The values leave out spin–orbit coupling.", "The remaining notes are on the crystal's structure and ground state.", "r²SCAN leaves the 4f electron of trivalent Ce at the Fermi level, which can make an insulator a metal. A partly filled 4f shell has several states in r²SCAN, and a calculation can end in one that is up to 0.1 eV per atom above the lowest.", "r²SCAN can give a metal moments that are too large, or that the real one lacks, and can choose the wrong order."], "values": {"mean_charges_e": {"Ce": 1.49, "Rh": -0.97, "Pt": -1.55, "In": 0.08, "Pb": -0.25}, "mean_basin_volumes_Å3": {"Ce": 20.9, "Rh": 21.5, "Pt": 27.5, "In": 21.6, "Pb": 25.8}}, "structure": {"cell": {"a": 4.022, "b": 13.579, "c": 7.777}, "sites": [["Ce", "2a", 0, 0, 0], ["Ce", "4d", 0, 0.2043, 0.3767], ["Rh", "2a", 0, 0, 0.5817], ["Pt", "4e", 0.5, 0.1626, 0.0919], ["In", "2b", 0.5, 0, 0.3345], ["Pb", "4e", 0.5, 0.1261, 0.7086]], "relaxed_in": "r²SCAN", "starting_structure": "a calculated one from the Open Quantum Materials Database"}, "ground_state": {"method": "r²SCAN", "program": "our DFT code", "energy_above_hull_meV_per_atom": 0, "magnetic_order": "ferrimagnetic"}, "run_times": {"this_property": ["Our DFT code, r²SCAN single point with Bader charges (9 atoms, 480 k-points, spin-polarised): 5.8 min on 16 vCPUs (Intel Xeon)."]}}